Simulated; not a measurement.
{"formula": "CsI", "space_group": "Pm-3m", "property": "sound speeds, the Debye temperature, and rough estimates of the thermal conductivity", "method": {"name": "Christoffel's equation for sound, starting from the crystal as relaxed in r²SCAN+rVV10", "program": "dft", "run_in": "r²SCAN+rVV10", "by_quantity": ["Debye temperature, longitudinal speed of sound, transverse speed of sound: r²SCAN+rVV10, from the elastic constants"], "in_general": "The elastic constants, from strained cells in the ground state's own method, give the speeds and the Debye temperature. Cahill's model gives the conductivity of a glass, and Slack's formula a rough one for the crystal, with no scattering calculated and the anharmonicity guessed from Poisson's ratio. In our test on 51 measured crystals, with r²SCAN's elastic constants, Slack's was typically off by a factor of 2.6, either way. The ground state's own program gives the stresses. Our own scripts fit the elastic constants to them, and apply the published formulas."}, "values": {"longitudinal_sound_speed_of_a_polycrystal_in_km/s": 2.4, "shear_sound_speed_of_a_polycrystal_in_km/s": 1.41, "Debye_mean_of_the_sound_speeds_in_km/s": 1.56, "highest_sound_speed_in_any_direction_in_km/s": 2.41, "lowest_sound_speed_in_any_direction_in_km/s": 1.4, "acoustic_impedance_of_a_polycrystal_in_MRayl": 11.1, "Debye_temperature_from_the_elastic_constants_in_K": 129, "least_lattice_thermal_conductivity_at_300_K_by_Cahill's_model_in_W/(m_K)": 0.22, "lattice_thermal_conductivity_at_300_K_by_Slack's_formula_in_W/(m_K)": 3.2}, "structure": {"cell": {"a": 4.537}, "sites": [["Cs", "1a", 0, 0, 0], ["I", "1b", 0.5, 0.5, 0.5]], "relaxed_in": "r²SCAN+rVV10", "starting_structure": "a measured one from the Crystallography Open Database"}, "notes_on_the_results": {"notes": ["Sound, from the elastic constants by the DFT code's r²SCAN+rVV10: in a polycrystal 2.40 km/s lengthwise and 1.41 in shear, from a bulk modulus of 14.5 GPa, a shear modulus of 9.1 GPa and a density of 4.62 g/cm³. Its acoustic impedance is 11.1 MRayl.", "The three waves' speeds in km/s are 2.41, 1.40 and 1.40 along a. Over all directions they range from 1.40 to 2.41.", "Debye temperature: 129 K, from a mean speed of 1.56 km/s, which is over the single crystal's directions and weights the slowest waves most.", "Cahill's model gives 0.22 W/(m K) at 300 K for the conductivity that its lattice would have as a glass, which is roughly the least that it could have.", "Slack's formula gives 3.2 W/(m K) at 300 K, for 2 atoms in the primitive cell and a Grüneisen parameter of 1.45, which is only guessed from Poisson's ratio, 0.24. No scattering of phonons was calculated."]}, "run_times": {"this_calculation": ["r²SCAN+rVV10 relaxation in a fixed cell for the elastic constants, 2 runs (2 atoms, 256 k-points, 1 step): 8 s each on 4 vCPUs (Intel Xeon)."]}}